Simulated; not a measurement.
{"formula": "YPd6In", "space_group": "P4/mmm", "property": "Bader charges", "method": {"name": "r²SCAN, with Bader's analysis of the density", "program": "our DFT code", "known_error": "In our tests on over 100 crystals, our DFT code's and VASP's mean charges of an element differed by 0.01 e in the median, and by about 0.3 e at most, in perchlorates, where our DFT code's match a calculation with all the electrons."}, "notes": ["Sites are numbered by element in the order of the structure's list, and are given only where an element's atoms differ by 0.05 e or more.", "A Bader charge is not an oxidation state: in a salt it's usually smaller, and in an alloy it also counts how the atoms share the space.", "Our own script averages the atoms' charges, and gives any maximum of the density on a bond between two like atoms of a non-metal or metalloid to those atoms.", "Electrons between the atoms, as in an electride, count as an atom's unless the density has a maximum there."], "structure": {"cell": {"a": 4.054, "c": 8.082}, "sites": [["Y", "1a", 0, 0, 0], ["Pd", "1c", 0.5, 0.5, 0], ["Pd", "1d", 0.5, 0.5, 0.5], ["Pd", "4i", 0, 0.5, 0.2576], ["In", "1b", 0, 0, 0.5]], "relaxed_in": "r²SCAN", "starting_structure": "a calculated one from the Alexandria database"}, "values": {"mean_charges_e": {"Y": 1.73, "Pd": -0.43, "In": 0.83}, "charges_of_unlike_sites_e": {"Pd1": -0.58, "Pd2": -0.27, "Pd3": -0.43}, "mean_basin_volumes_Å3": {"Y": 13.1, "Pd": 17.5, "In": 14.8}}, "ground_state": {"method": "r²SCAN", "program": "our DFT code", "energy_above_hull_meV_per_atom": 14, "magnetic_order": "none"}, "run_times": {"this_property": ["Our DFT code, r²SCAN single point with Bader charges (8 atoms, 648 k-points): 20 s on 4 vCPUs (AMD EPYC)."]}}